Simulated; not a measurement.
{"formula": "RbAuI3", "space_group": "C2/m", "property": "relaxed structure and ground state", "method": {"name": "LAK", "program": "VASP 6.6.1", "in_general": "The crystal is relaxed with density functional theory in VASP, a plane-wave PAW code, using LAK, a meta-GGA functional, with spin. DFT starts from a learned potential's guess (PET-MAD or PET-OMat) where that lies near the starting structure, and from the starting structure too where the guess goes far. A few collinear magnetic orders are tried wherever a moment survives, and the relaxation keeps the starting symmetry unless such an order lowers it. All this is at 0 K, for perfectly ordered crystals, without zero-point energy, spin–orbit coupling, a Hubbard U or long-range dispersion forces. VASP gives the energies, forces and stresses, and our own optimiser moves the atoms and the cell, with the stress corrected for the finite cutoff.", "caveats": ["Spin–orbit coupling, which is left out, may narrow this gap. In our tests on 207 iodides, pooled over methods from PBE and r²SCAN to hybrids and G₀W₀, it took 0.2 eV off the gap in the median, and up to 0.5."]}, "structure": {"cell": {"a": 13.156, "b": 7.985, "c": 9.337, "beta": 116.22}, "sites": [["Rb", "4i", 0.2155, 0, 0.726], ["Au", "2a", 0, 0, 0], ["Au", "2d", 0, 0.5, 0.5], ["I", "4i", 0.2214, 0, 0.1267], ["I", "8j", 0.0538, 0.2624, 0.3392]], "relaxed_in": "LAK", "starting_structure": "a measured one from the Crystallography Open Database", "before_relaxation": {"space_group": "C2/m", "cell": {"a": 13.594, "b": 7.932, "c": 8.725, "beta": 119.74}, "sites": [["Rb", "4i", 0.2328, 0, 0.7357], ["Au", "2a", 0, 0, 0], ["Au", "2d", 0, 0.5, 0.5], ["I", "4i", 0.2172, 0, 0.1493], ["I", "8j", 0.0357, 0.2656, 0.3177]]}}, "values": {"volume_Å3_per_atom": 44.0, "density_g_per_cm3": 5.01, "formation_energy_eV_per_atom": -0.798, "band_gap_eV": 1.02, "least_direct_gap_eV": 1.17, "magnetic_order": "none"}, "measured": ["Measured at 295 K: a = 13.594 Å, b = 7.932 Å, c = 8.725 Å and β = 119.74° (Matsushita et al., Acta Crystallographica E, 2005; COD 2206809). The relaxed volume is 7.7% larger. In the measured cell, the relaxed fractional coordinates put every atom within 0.24 Å of its measured place."], "notes_on_the_results": {"notes": ["Relaxed RbAuI₃: space group C2/m, 10 atoms in the primitive cell, 44.00 Å³ per atom, 5.01 g/cm³", "Neighbours: Rb has 9 I at 3.71 to 4.18 Å. Au1 has 6 I (2 at 2.62 and 4 at 3.60 Å, the nearest two 180° apart). Au2 has 4 I at 2.70 Å [AuI₄ square]. I1 has 1 Au at 2.62 Å and 3 Rb (1 at 3.71 and 2 at 4.18 Å). I2 has 2 Au at 2.70 and 3.60 Å and 3 Rb (1 at 3.85, 1 at 3.89 and 1 at 3.93 Å).", "Formation energy: −0.798 eV per atom, from bcc Rb (space group Im-3m), fcc Au (space group Fm-3m) and solid I₂ (space group Cmce).", "Magnetism: no moments survive from a start with parallel spins.", "Band gap (LAK): 1.02 eV, indirect, from the zone-boundary point k = (1, 0, 0) to the zone-boundary point k = (0.5, 0.5, 0). The least direct gap is 1.17 eV, at a point near k = (0, 0.55, 0). Spin–orbit coupling, which is left out, may narrow this gap. In our tests on 207 iodides, pooled over methods from PBE and r²SCAN to hybrids and G₀W₀, it took 0.2 eV off the gap in the median, and up to 0.5. Here k is in the reciprocal axes of the conventional cell."]}, "run_times": {"this_calculation": ["VASP, LAK single point (10 atoms, 16 k-points, spin-polarised, light settings): 5.5 min on 4 vCPUs (Intel Xeon).", "The learned potential PET-OMat, finite-difference Hessian to precondition DFT's relaxation, 3 runs (10 atoms): 10 s each on 4 vCPUs (AMD EPYC), summing to 30 s.", "VASP, LAK relaxation, 3 runs (10 atoms): from 4.4 min (48 k-points, 3 steps) to 17 min (24 k-points, 9 steps) on 16 vCPUs, summing to 26 min.", "VASP, LAK single point with band energies (10 atoms, 24 k-points, bands at 98 k-points): 8.8 min on 16 vCPUs (AMD EPYC).", "Together these used 9.7 vCPU-hours."]}}